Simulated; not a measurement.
{"molecule": "VMe3", "what": "How trimethylvanadium ionises, takes up an electron and breaks into ions, in the gas", "formula": "C3H9V", "ligands": {"Me": "methyl"}, "about": "Each species is calculated as one molecule in vacuum, in its lowest form found. Molecules are chosen to fill series, and some have never been made.", "series": ["The ions of MMe3, in the gas", "The ions of VX3, in the gas", "The ions of VMeₙ, in the gas", "Ions by the loss of Me from MMe3, in the gas", "Ions by the loss of X from VX3, in the gas", "Ions by the loss of Me from VMeₙ, in the gas"], "method": {"program": "PySCF 2.15.1, with density fitting. Our own code converges most of its orbitals, by direct minimisation, moves the atoms, and does some of its sums in a faster order.", "structures": "Relaxed in ωB97X-D3(BJ) and def2-TZVP (def2-SVP on C and H past 12 atoms), with core potentials beyond Kr, and with diffuse s and p functions for an anion. Differences of its forces gave the harmonic vibrations. Hirshfeld's charges and spins rest on spherical, spin-restricted Hartree–Fock atoms in their ground configurations, with fractional fillings.", "search": "A neutral's shapes, conformers and spins were searched with the learned potential OrbMol-v2, and then with DFT. Each ion was relaxed in its likely spins, first in def2-SVP, from the neutral's structure, from forms that the potential proposed and, with up to 8 atoms, from stretched and bent ones. It's the lowest form that any start reached, even if its bonds changed. Other isomers weren't searched for, and may lie lower.", "energies": "Differences of single points on those structures, with all electrons and scalar relativity (X2C), in x2c-TZVPPall with diffuse s, p and d functions (on H, x2c-TZVPall with a diffuse s). Each electronic state is the lowest found in ωB97X-D3(BJ), and the other methods start from it. Open shells are unrestricted, and so is a singlet where that was found to lower it. The main method is ωB97M-V, whose VV10 term is added after convergence, and B2GP-PLYP is a double hybrid. Each species has the spin that is lowest in ωB97M-V, unless all three other functionals put another lower. PBE0, and r²SCAN more so, tend to spread a hole or an extra electron too widely, which makes such ions too stable. An anion counts only if it holds its electron, in ωB97M-V and at its own structure, since the energy of one that doesn't depends on the basis.", "CCSD(T)": "On BHandHLYP's determinant of the same state, in x2c-QZVPPall with diffuse s to f functions (on H, x2c-TZVPPall with diffuse s and p). The empty orbitals are cut to the natural ones with fillings over about 10⁻⁴, and MP2 adds the rest. The valence is correlated, with the outer core of groups 1 to 12 and the filled d shell of groups 13 and 14. It isn't extrapolated to a complete basis.", "shared_terms": "Every method's value includes the same spin–orbit shift, from two-component X2C with Boettger's screening, in a split-valence basis, with 30% exact and 70% non-collinear Slater exchange, whose spin part is scaled where a transition metal's spin would otherwise change. In tests that scaling itself lowered a state by up to 0.14 eV (2% of an ionisation energy), and which states had it isn't recorded. The shift can also miss much of a degenerate level's lowering, which matters most in small radicals of heavy metals. Adiabatic values and thresholds are for 0 K, with the same unscaled zero-point energies. Vertical ones have none. An affinity is positive where the anion lies below the neutral.", "neutrals_whose_search_was_refined_in_PBE0-D3(BJ)_in_dft": ["VMe3", "CH3"]}, "checks_against_measurements": ["On 24 measured vertical ionisation energies of transition metals' compounds (d⁰ and d¹⁰ halides and oxides, metallocenes and two carbonyls), ωB97M-V is off by a mean of 0.22 eV (2.3%), which passes the limit of 5% that was set beforehand, as do its trends. It had no case like this one, so this counts as unchecked.", "On 23 measured adiabatic ionisation energies of transition metals' compounds (small oxides, carbonyls, Cp compounds and three monofluorides), ωB97M-V is off by a mean of 0.22 eV (2.9%), which passes the limit of 5% that was set beforehand, as do its trends. It had no case like this one, so this counts as unchecked.", "On 36 measured adiabatic electron affinities of transition metals' compounds (mostly oxides and carbonyls, with only two halides), ωB97M-V is off by a mean of 0.20 eV (9.8%), which passes the limit of 12% that was set beforehand, as do its trends. It had no case like this one, so this counts as unchecked.", "On 14 measured vertical detachment energies (two thirds of them of metal halides' closed-shell anions), ωB97M-V is off by a mean of 0.13 eV (2.7%), but that is too few to judge. It gave no value for 1 more. Its mean signed error is -2.0%, and its largest is 0.22 eV. Its differences between related molecules are 17% off, and 5 of the 5 that are clearly not zero have the right sign. The other methods' mean errors are PBE0-D3(BJ) 11.1% on 14, r²SCAN-D4 15.0% on 14, B2GP-PLYP-D3(BJ) 5.4% on 14, CCSD(T) 1.2% on 14.", "On 16 measured thresholds of dissociative ionisation (of halomethanes, three hydrides and three carbonyls), ωB97M-V is off by a mean of 0.25 eV (2.1%), which passes the limit of 3% that was set beforehand, as do its trends. It had no case like this one, so this counts as unchecked.", "Vertical affinities and the other thresholds have no check of their own."], "check_of_the_search": "120 of these molecules, of up to 25 atoms, were drawn at random and calculated again from other starts, with twice the search. Of 63 main-group ones, 59 kept their ionisation energies and adiabatic affinity within 0.05 eV (about 0.5% of an ionisation energy), and in 1 a value changed by over 0.2 eV or only one search found the ion. Of 57 with a transition metal, 54 kept their ionisation energies and adiabatic affinity within 0.05 eV (about 0.5% of an ionisation energy), and in none a value changed by over 0.2 eV or only one search found the ion.", "check_in_a_second_code": "Psi4 1.11 repeated ωB97M-V's single points for 56 small molecules drawn at random, from its own first guess and with no search for the electronic state. Of 99 adiabatic ionisation energies and affinities, 88 agree within 0.02 eV (about 0.2% of an ionisation energy, or 1% of an affinity), and 9 differ by over 0.1 eV. In 8 of those Psi4's total energies are the higher, as they would be if it stopped in a higher state. The median difference is 0.3 meV. ", "doubts": ["Some of these results are doubtful; see the notes after them."], "ionisation": {"vertical_ionisation_energy": {"eV": {"ωB97M-V": 8.02, "PBE0-D3(BJ)": 7.9, "r²SCAN-D4": 7.65, "B2GP-PLYP-D3(BJ)": 8.16, "CCSD(T)": 8.05}, "agreement": "They agree on its sign, and span 0.51 eV (6% of ωB97M-V's).", "of_which_eV": {"spin–orbit": 0.0}}, "adiabatic_ionisation_energy": {"the_ion_is": "rearranged", "eV": {"ωB97M-V": 6.51, "PBE0-D3(BJ)": 6.48, "r²SCAN-D4": 6.73, "B2GP-PLYP-D3(BJ)": 6.49, "CCSD(T)": 6.63}, "agreement": "They agree on its sign, and span 0.25 eV (4% of ωB97M-V's).", "of_which_eV": {"zero-point": 0.22, "spin–orbit": 0.0}}, "the_ion's_relaxation_from_the_neutral's_structure_in_ωB97M-V_eV": -1.74, "the_orbital_that_is_emptied_in_ωB97M-V": {"percent_on": {"V 3d": 93}, "rms_radius_Å": 1.0, "without_that_electron_it_is_a": "doublet"}, "notes": ["VMe3⁺ has 2 new V–H contacts at a bonding distance (2.03, 2.05 Å) and 1 new C–C contact at a bonding distance (1.53 Å).", "A spectrum is unlikely to show the adiabatic value, since that form is so unlike the neutral, and a barrier may lie between them.", "In the search's def2-SVP, the lowest form with the neutral's bonds is a doublet 1.4 eV higher, which may not be a minimum."]}, "attachment": {"vertical_electron_affinity": {"eV": {"ωB97M-V": 0.74, "PBE0-D3(BJ)": 0.78, "r²SCAN-D4": 0.72, "B2GP-PLYP-D3(BJ)": 0.72, "CCSD(T)": 0.85}, "agreement": "They agree on its sign, and span 0.13 eV (18% of ωB97M-V's).", "of_which_eV": {"spin–orbit": 0.0}}, "adiabatic_electron_affinity": {"eV": {"ωB97M-V": 1.09, "PBE0-D3(BJ)": 1.04, "r²SCAN-D4": 0.99, "B2GP-PLYP-D3(BJ)": 1.03, "CCSD(T)": 1.12}, "agreement": "They agree on its sign, and span 0.13 eV (12% of ωB97M-V's).", "of_which_eV": {"zero-point": 0.06, "spin–orbit": 0.0}}, "anion's_vertical_detachment_energy": {"eV": {"ωB97M-V": 1.28, "PBE0-D3(BJ)": 1.25, "r²SCAN-D4": 1.2, "B2GP-PLYP-D3(BJ)": 1.21, "CCSD(T)": 1.31}, "agreement": "They agree on its sign, and span 0.11 eV (9% of ωB97M-V's).", "of_which_eV": {"spin–orbit": 0.0}}, "the_ion's_relaxation_from_the_neutral's_structure_in_ωB97M-V_eV": -0.29, "the_extra_electron's_orbital_in_the_relaxed_anion_in_ωB97M-V": {"percent_on": {"V 3d": 79, "V 4s": 16}, "rms_radius_Å": 1.4, "without_that_electron_it_is_a": "triplet"}}, "breaking": {"a_threshold_is": "The least energy that an electron has to bring, for two parts at rest in their lowest forms. An ion can appear later than that, since no barrier or rate of breaking is calculated, and attachment happens only at the molecule's resonances, which aren't calculated either. A negative threshold means that the step gives out energy. To break a bond into neutrals or an ion pair, an electron usually has to excite the molecule first, which can take several eV more than the energy given. Only the breaks that are listed were calculated, and another, such as one within a ligand or the loss of H2 or HX, may need less.", "breaks": [{"parts": [{"species": "VMe2", "name": "dimethylvanadium", "spins": {"VMe2": "quartet", "VMe2⁺": "quintet", "VMe2⁻": "quintet"}, "in_ωB97M-V_eV": {"adiabatic ionisation energy, to VMe2⁺ (rearranged)": 6.46, "adiabatic electron affinity": 0.57}, "notes": ["VMe2⁺ has 2 new V–H contacts at a bonding distance (2.04 Å) and 1 new C–C contact at a bonding distance (1.53 Å).", "In the search's def2-SVP, the lowest form with the neutral's bonds is a triplet 1.0 eV higher, which may not be a minimum."]}, {"species": "CH3", "name": "methyl radical", "spins": {"CH3": "doublet", "CH3⁺": "singlet", "CH3⁻": "singlet"}, "in_ωB97M-V_eV": {"adiabatic ionisation energy": 9.74, "adiabatic electron affinity": 0.05}}], "thresholds": [{"bond dissociation energy at 0 K": "VMe3 → VMe2 + CH3", "eV": {"ωB97M-V": 2.29, "PBE0-D3(BJ)": 2.24, "r²SCAN-D4": 2.24, "B2GP-PLYP-D3(BJ)": 2.22, "CCSD(T)": 2.35}, "agreement": "They agree on its sign, and span 0.13 eV (6% of ωB97M-V's).", "of_which_eV": {"zero-point": -0.13, "spin–orbit": 0.0}}, {"dissociative ionisation": "e⁻ + VMe3 → VMe2⁺ (rearranged) + CH3 + 2 e⁻", "eV": {"ωB97M-V": 8.74, "PBE0-D3(BJ)": 8.67, "r²SCAN-D4": 8.93, "B2GP-PLYP-D3(BJ)": 8.64, "CCSD(T)": 8.98}, "agreement": "They agree on its sign, and span 0.34 eV (4% of ωB97M-V's).", "of_which_eV": {"zero-point": 0.1, "spin–orbit": 0.0}, "dissociation_energy_of_VMe3⁺_into_these_in_ωB97M-V_eV": 2.23}, {"dissociative ionisation": "e⁻ + VMe3 → VMe2 + CH3⁺ + 2 e⁻", "eV": {"ωB97M-V": 12.02, "PBE0-D3(BJ)": 12.23, "r²SCAN-D4": 12.39, "B2GP-PLYP-D3(BJ)": 11.99, "CCSD(T)": 12.15}, "agreement": "They agree on its sign, and span 0.40 eV (3% of ωB97M-V's).", "of_which_eV": {"zero-point": -0.09, "spin–orbit": 0.0}, "dissociation_energy_of_VMe3⁺_into_these_in_ωB97M-V_eV": 5.51}, {"dissociative attachment": "e⁻ + VMe3 → VMe2⁻ + CH3", "eV": {"ωB97M-V": 1.72, "PBE0-D3(BJ)": 1.59, "r²SCAN-D4": 1.55, "B2GP-PLYP-D3(BJ)": 1.72, "CCSD(T)": 1.71}, "agreement": "They agree on its sign, and span 0.17 eV (10% of ωB97M-V's).", "of_which_eV": {"zero-point": -0.17, "spin–orbit": 0.0}, "dissociation_energy_of_VMe3⁻_into_these_in_ωB97M-V_eV": 2.81}, {"dissociative attachment": "e⁻ + VMe3 → VMe2 + CH3⁻", "eV": {"ωB97M-V": 2.24, "PBE0-D3(BJ)": 2.31, "r²SCAN-D4": 2.37, "B2GP-PLYP-D3(BJ)": 2.27, "CCSD(T)": 2.29}, "agreement": "They agree on its sign, and span 0.13 eV (6% of ωB97M-V's).", "of_which_eV": {"zero-point": -0.16, "spin–orbit": 0.0}, "dissociation_energy_of_VMe3⁻_into_these_in_ωB97M-V_eV": 3.32}, {"ion pair": "e⁻ + VMe3 → VMe2⁺ (rearranged) + CH3⁻ + e⁻", "eV": {"ωB97M-V": 8.69, "PBE0-D3(BJ)": 8.74, "r²SCAN-D4": 9.06, "B2GP-PLYP-D3(BJ)": 8.68, "CCSD(T)": 8.93}, "agreement": "They agree on its sign, and span 0.38 eV (4% of ωB97M-V's).", "of_which_eV": {"zero-point": 0.07, "spin–orbit": 0.0}}]}], "notes": ["In ωB97M-V the lowest dissociative ionisation here is e⁻ + VMe3 → VMe2⁺ (rearranged) + CH3 + 2 e⁻, at 8.74 eV. It's the lowest in the other methods too.", "Of the thresholds given, the lowest whose ion keeps its own bonds is e⁻ + VMe3 → VMe2 + CH3⁺ + 2 e⁻, at 12.02 eV.", "In ωB97M-V the lowest dissociative attachment here is e⁻ + VMe3 → VMe2⁻ + CH3, at 1.72 eV. It's the lowest in the other methods too."]}, "structures": [{"species": "VMe3", "spin": "triplet", "⟨S²⟩_in_ωB97M-V": 2.03, "spins_relaxed": ["singlet", "triplet"], "electronic_energies_of_other_low_spins_over_this_one_eV": {"singlet": {"ωB97M-V": 0.42, "PBE0-D3(BJ)": 0.4, "r²SCAN-D4": 0.34, "B2GP-PLYP-D3(BJ)": 0.41, "note": "This is a mixture of spins (⟨S²⟩ is 0.93 in ωB97M-V), so the pure singlet's gap may differ much. It's probably about twice as large."}}, "in_ωB97X-D3(BJ)": {"parts": [{"part": "V", "count": 1, "Hirshfeld_charge_e": 0.56, "Hirshfeld_spin": 2.0}, {"part": "Me", "count": 3, "distances_Å": {"V–C": 2.055}, "Hirshfeld_charge_e": -0.18, "Hirshfeld_spin": 0.0}], "angles_degrees": {"C–V–C": [119, 120]}, "zero_point_energy_eV": 2.78, "atoms_Å": "V 0.000 0.000 0.000; C -1.866 -0.720 0.469; H -1.882 -1.204 1.463; H -2.217 -1.463 -0.272; H -2.602 0.106 0.488; C 0.486 1.952 0.435; H -0.116 2.338 1.277; H 0.310 2.617 -0.433; H 1.552 2.046 0.715; C 1.456 -1.302 -0.639; H 1.901 -1.865 0.203; H 1.058 -2.037 -1.362; H 2.272 -0.749 -1.139"}}, {"species": "VMe3⁺", "spin": "quartet", "⟨S²⟩_in_ωB97M-V": 3.77, "spins_relaxed": ["doublet", "quartet"], "starts_relaxed": {"by the learned potential": 32, "by DFT": 4}, "in_ωB97X-D3(BJ)": {"parts": [{"part": "V", "count": 1, "Hirshfeld_charge_e": 0.64, "Hirshfeld_spin": 2.88}, {"part": "Me", "count": 1, "distances_Å": {"V–C": 2.478}, "Hirshfeld_charge_e": 0.22, "Hirshfeld_spin": 0.05}, {"part": "Me", "count": 1, "distances_Å": {"V–C": 2.023}, "Hirshfeld_charge_e": -0.09, "Hirshfeld_spin": 0.0}, {"part": "Me", "count": 1, "distances_Å": {"V–C": 2.326}, "Hirshfeld_charge_e": 0.23, "Hirshfeld_spin": 0.06}], "angles_degrees": {"C–V–C": [37, 109, 120]}, "zero_point_energy_eV": 3.004, "atoms_Å": "V 0.000 0.000 0.000; C -0.666 -1.977 1.338; H -0.390 -1.846 2.393; H -1.369 -2.817 1.251; H -1.320 -1.093 1.086; C 0.618 1.469 1.246; H -0.184 2.232 1.299; H 1.513 1.956 0.811; H 0.863 1.162 2.276; C 0.562 -2.212 0.451; H 1.111 -3.107 0.776; H 0.315 -2.384 -0.616; H 1.361 -1.426 0.549"}}, {"species": "VMe3⁻", "spin": "quartet", "⟨S²⟩_in_ωB97M-V": 3.77, "spins_relaxed": ["doublet", "quartet"], "starts_relaxed": {"by the learned potential": 20, "by DFT": 3}, "in_ωB97X-D3(BJ)": {"parts": [{"part": "V", "count": 1, "Hirshfeld_charge_e": 0.17, "Hirshfeld_spin": 2.84}, {"part": "Me", "count": 3, "distances_Å": {"V–C": 2.16}, "Hirshfeld_charge_e": -0.39, "Hirshfeld_spin": 0.05}], "angles_degrees": {"C–V–C": [116]}, "zero_point_energy_eV": 2.719, "atoms_Å": "V 0.000 0.000 0.000; C -1.696 -0.870 1.015; H -1.449 -1.196 2.047; H -2.090 -1.764 0.483; H -2.544 -0.155 1.100; C 0.636 1.939 0.708; H -0.212 2.653 0.791; H 1.379 2.409 0.028; H 1.109 1.887 1.711; C 1.575 -1.366 -0.564; H 2.143 -1.741 0.313; H 1.185 -2.259 -1.099; H 2.316 -0.890 -1.244"}}], "notes_on_the_results": {"doubts": ["In the reference determinant of CCSD(T), VMe3⁺ at the neutral's structure is a mixture of spins (⟨S²⟩ is 1.13, against 0.75 for a pure doublet), which makes CCSD(T) and B2GP-PLYP-D3(BJ) less sure."]}, "run_times": ["ωB97X-D3(BJ) relaxations of a neutral species, with its vibrations, and its single points in four functionals and with spin–orbit coupling, and its ions at that structure, its Hartree–Fock orbitals and its dipole in small fields, in PySCF, 3 runs (4 to 13 atoms): 35 to 1,313 s each on 4 vCPUs (AMD EPYC).", "CCSD(T) in a quadruple-zeta basis, in PySCF, 6 runs (13 atoms): 446 to 1,312 s each on 16 vCPUs (AMD EPYC, Intel Xeon).", "search over the ions' shapes, conformers and spins, with the learned potential OrbMol-v2, 3 runs (4 to 13 atoms): 24 to 55 s each on 4 vCPUs (AMD EPYC, Intel Xeon).", "ωB97X-D3(BJ) relaxations of a cation, with its vibrations, and its single points in four functionals and with spin–orbit coupling, in PySCF, 3 runs (4 to 13 atoms): 17 to 1,137 s each on 4 vCPUs (AMD EPYC).", "ωB97X-D3(BJ) relaxations of an anion, with its vibrations, and its single points in four functionals and with spin–orbit coupling, in PySCF, 3 runs (4 to 13 atoms): 29 to 1,515 s each on 4 vCPUs (AMD EPYC).", "search over shapes, conformers and spins, with the learned potential OrbMol-v2 (9 atoms): 23 s on 4 vCPUs (AMD EPYC).", "CCSD(T) in a quadruple-zeta basis, in PySCF, 6 runs (9 atoms): 203 to 645 s each on 8 vCPUs (AMD EPYC).", "CCSD(T) in a quadruple-zeta basis, in PySCF, 3 runs (4 atoms): 9 to 14 s each on 4 vCPUs (AMD EPYC)."]}